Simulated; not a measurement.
{"formula": "AgCuScF6", "space_group": "C2/c", "property": "phonon spectrum", "method": {"name": "harmonic phonons by finite displacements in r²SCAN", "program": "The DFT code for the forces and phonopy 4.13 for the interpolation, with our own scripts for the force constants and sums", "known_error": "In our tests of r²SCAN on magnetic insulators, mostly with a U, the highest optical frequency at Γ, without any longitudinal shift, was typically 1% from the measured one and at worst 35% (17 crystals), and the entropy, which lacks the spins' part, up to 22% too low (4)."}, "notes": ["The force constants are from frozen waves at 6 distinct wavevectors, on a superlattice that is at least 10 Å across.", "The LO–TO splitting is from Born charges and ε∞ found by perturbation theory with PBEsol+U, on the crystal as relaxed in PBEsol+U, with a U of 7 eV on Cu, so the longitudinal modes and the highest frequency are less sure than the rest.", "The optical frequencies at Γ are without the shift of the longitudinal modes.", "The sums over the modes are given whether or not the crystal survives to each temperature, and leave out anharmonicity, thermal expansion and the spins' part.", "An instability between the calculated wavevectors could be missed, as could a weak one to a uniform strain.", "The Debye temperature is that of a Debye spectrum with the same mean frequency, and can lie far from the usual one, which rests on the sound waves.", "The dispersion's lines are in the reciprocal axes of the conventional cell, and run from Γ up to the wave that doubles the primitive cell. A point with * is interpolated, which is least sure for the lowest branches, and can make a real mode imaginary. At ζ = 0 the longitudinal modes have their shift for that direction.", "Wavevectors q are in the reciprocal axes of the conventional cell. After ≡ comes the shortest equivalent one.", "The remaining notes are on the crystal's structure and ground state.", "r²SCAN can choose the wrong magnetic order, or give one to a crystal that really has none."], "caution": "The crystal's structure or ground state is in some doubt; see the notes after the results.", "structure": {"cell": {"a": 5.603, "b": 9.138, "c": 10.1, "beta": 91.35}, "sites": [["Ag", "4a", 0, 0, 0], ["Cu", "4e", 0, 0.3321, 0.25], ["Sc", "4e", 0, 0.6704, 0.25], ["F", "8f", 0.1294, 0.491, 0.3542], ["F", "8f", 0.1575, 0.1879, 0.8695], ["F", "8f", 0.1822, 0.1855, 0.3462]], "relaxed_in": "r²SCAN", "starting_structure": "a calculated one from the Alexandria database"}, "values": {"has_imaginary_modes": false, "highest_frequency_cm-1": 578, "optical_frequencies_at_gamma_cm-1": [48, 53, 63, 67, 67, 70, 86, 86, 92, 104, 106, 108, 123, 131, 142, 162, 168, 172, 176, 180, 181, 188, 191, 196, 200, 229, 231, 255, 257, 265, 266, 271, 280, 344, 348, 351, 356, 397, 397, 402, 404, 431, 432, 432, 442, 453, 457, 485, 510, 514, 543], "highest_longitudinal_frequency_at_gamma_cm-1": 578, "frequencies_at_zone_boundary_cm-1": {"q = (1, 0, 0) ≡ (0, 1, 0)": [26, 35, 47, 58, 63, 66, 71, 76, 78, 83, 83, 96, 102, 112, 116, 126, 133, 140, 157, 164, 164, 170, 172, 177, 186, 190, 195, 207, 222, 229, 248, 252, 262, 262, 281, 282, 359, 362, 362, 373, 403, 405, 415, 415, 422, 431, 447, 448, 466, 477, 487, 500, 532, 562], "q = (0, 0, 1/2)": [27, 27, 30, 30, 47, 47, 80, 80, 86, 86, 90, 90, 96, 96, 116, 116, 137, 137, 168, 168, 174, 174, 183, 183, 190, 190, 199, 199, 229, 229, 255, 255, 266, 266, 277, 277, 348, 348, 352, 352, 397, 397, 403, 403, 432, 432, 446, 446, 455, 455, 512, 512, 543, 543], "q = (1/2, 1/2, 0)": [29, 37, 41, 51, 65, 66, 70, 72, 73, 79, 83, 106, 114, 125, 133, 135, 139, 146, 147, 156, 163, 167, 170, 175, 177, 197, 216, 221, 224, 231, 242, 244, 266, 273, 278, 290, 351, 355, 365, 368, 406, 407, 410, 416, 428, 430, 444, 455, 459, 476, 507, 509, 526, 537], "q = (1/2, 1/2, 1/2)": [39, 40, 44, 47, 53, 60, 69, 70, 71, 81, 96, 100, 118, 123, 134, 137, 139, 145, 149, 150, 157, 167, 174, 176, 187, 190, 219, 220, 227, 227, 240, 246, 267, 272, 282, 286, 352, 353, 366, 369, 404, 408, 412, 413, 427, 433, 447, 453, 460, 475, 495, 513, 532, 535], "q = (1, 0, 1/2) ≡ (0, 1, 1/2)": [42, 42, 45, 45, 61, 61, 73, 73, 83, 83, 91, 91, 110, 110, 116, 116, 138, 138, 160, 160, 169, 169, 176, 176, 184, 184, 201, 201, 227, 227, 250, 250, 262, 262, 282, 282, 357, 357, 370, 370, 404, 404, 415, 415, 426, 426, 447, 447, 472, 472, 495, 495, 547, 547]}, "dispersion_cm-1": {"(ζ, 0, 0)": {"ζ = 0": [0, 0, 0, 48, 53, 63, 67, 67, 71, 86, 90, 93, 104, 106, 108, 123, 131, 145, 162, 172, 176, 179, 181, 188, 188, 196, 200, 210, 229, 231, 255, 257, 265, 266, 271, 295, 344, 348, 354, 356, 397, 402, 404, 431, 432, 433, 442, 449, 453, 457, 510, 514, 538, 543], "ζ = 1/2*": [40, 48, 51, 61, 62, 66, 68, 70, 73, 82, 86, 102, 107, 115, 126, 129, 138, 147, 149, 153, 163, 164, 167, 173, 199, 205, 216, 221, 224, 231, 240, 242, 260, 267, 284, 288, 354, 360, 365, 369, 404, 408, 411, 415, 424, 438, 446, 451, 461, 467, 511, 519, 521, 529], "ζ = 1": [26, 35, 47, 58, 63, 66, 71, 76, 78, 83, 83, 96, 102, 112, 116, 126, 133, 140, 157, 164, 164, 170, 172, 177, 186, 190, 195, 207, 222, 229, 248, 252, 262, 262, 281, 282, 359, 362, 362, 373, 403, 405, 415, 415, 422, 431, 447, 448, 466, 477, 487, 500, 532, 562]}, "(0, ζ, 0)": {"ζ = 0": [0, 0, 0, 48, 53, 63, 67, 67, 70, 85, 89, 92, 104, 108, 114, 123, 131, 142, 167, 168, 172, 176, 180, 181, 188, 191, 196, 200, 229, 237, 255, 257, 265, 266, 271, 280, 344, 348, 351, 356, 397, 397, 404, 422, 431, 433, 442, 453, 457, 481, 485, 510, 543, 578], "ζ = 1/2*": [19, 35, 38, 53, 54, 66, 69, 75, 77, 81, 91, 95, 107, 110, 117, 120, 127, 130, 154, 159, 168, 178, 179, 183, 186, 195, 198, 207, 224, 240, 249, 252, 254, 263, 278, 283, 351, 355, 358, 358, 398, 399, 414, 422, 427, 443, 449, 454, 457, 478, 485, 515, 520, 570], "ζ = 1": [26, 35, 47, 58, 63, 66, 71, 76, 78, 83, 83, 96, 102, 112, 116, 126, 133, 140, 157, 164, 164, 170, 172, 177, 186, 190, 195, 207, 222, 229, 248, 252, 262, 262, 281, 282, 359, 362, 362, 373, 403, 405, 415, 415, 422, 431, 447, 448, 466, 477, 487, 500, 532, 562]}, "(0, 0, ζ)": {"ζ = 0": [0, 0, 0, 48, 53, 67, 67, 69, 79, 86, 89, 93, 104, 106, 108, 123, 131, 143, 162, 170, 172, 176, 181, 182, 188, 196, 198, 200, 229, 231, 255, 257, 265, 266, 271, 281, 344, 348, 353, 356, 397, 398, 402, 404, 431, 432, 442, 449, 453, 457, 510, 514, 543, 544], "ζ = 1/4*": [14, 15, 24, 41, 45, 62, 73, 77, 81, 87, 88, 93, 99, 103, 112, 121, 133, 141, 164, 171, 172, 176, 182, 183, 188, 194, 199, 200, 229, 230, 255, 256, 265, 266, 273, 280, 346, 349, 352, 355, 397, 398, 402, 404, 431, 432, 443, 448, 453, 456, 510, 514, 543, 544], "ζ = 1/2": [27, 27, 30, 30, 47, 47, 80, 80, 86, 86, 90, 90, 96, 96, 116, 116, 137, 137, 168, 168, 174, 174, 183, 183, 190, 190, 199, 199, 229, 229, 255, 255, 266, 266, 277, 277, 348, 348, 352, 352, 397, 397, 403, 403, 432, 432, 446, 446, 455, 455, 512, 512, 543, 543]}}, "density_of_states": {"bin_width_cm-1": 40, "percent_of_modes": [3, 14, 9, 9, 12, 8, 8, 3, 4, 4, 10, 7, 4, 3, 0]}, "mean_frequency_cm-1": 245, "mean_frequency_by_element_cm-1": {"Ag": 81, "Cu": 201, "Sc": 293, "F": 271}, "debye_temperature_of_the_mean_frequency_K": 469, "widest_gap_cm-1": 45, "branch_groups": [{"branches": 36, "range_cm-1": [0, 299], "kinetic_energy_percent": {"F": 61, "Ag": 17, "Cu": 13}}, {"branches": 4, "range_cm-1": [344, 382], "kinetic_energy_percent": {"F": 94}}, {"branches": 14, "range_cm-1": [396, 578], "kinetic_energy_percent": {"F": 73, "Sc": 18}}], "zero_point_energy_meV_per_atom": 45.5, "vibrational_free_energy_meV_per_atom": {"50 K": 45, "100 K": 41, "200 K": 25, "298 K": 0, "600 K": -118, "1000 K": -332}, "vibrational_entropy_J_per_K_mol_atoms": {"50 K": 3.8, "100 K": 10.0, "200 K": 20.7, "298 K": 28.8, "600 K": 44.9, "1000 K": 57.3}, "isochoric_heat_capacity_J_per_K_mol_atoms": {"50 K": 6.1, "100 K": 12.0, "200 K": 18.8, "298 K": 21.6, "600 K": 24.0, "1000 K": 24.6}, "isochoric_specific_heat_at_298_K_J_per_g_K": 0.588, "mean_on_site_force_constant_N_per_m": {"Ag": 55, "Cu": 226, "Sc": 303, "F": 105}, "rms_displacement_along_one_axis_at_298_K_Å": {"Ag": 0.142, "Cu": 0.13, "Sc": 0.127, "F": 0.158}, "rms_displacement_along_one_axis_at_0_K_Å": {"Ag": 0.049, "Cu": 0.049, "Sc": 0.049, "F": 0.071}, "rms_displacement_by_axis_at_298_K_Å": {"Ag": {"a": 0.152, "b": 0.144, "c": 0.129}, "Cu": {"a": 0.121, "b": 0.112, "c": 0.154}, "Sc": {"a": 0.117, "b": 0.111, "c": 0.149}, "F": {"a": 0.154, "b": 0.148, "c": 0.171}}}, "ground_state": {"method": "r²SCAN", "program": "dft", "energy_above_hull_meV_per_atom": 60, "magnetic_order": "antiferromagnetic", "kind_of_order_is_decided_in_this_method": false}, "notes_on_the_results": {"notes": ["The zone's boundary is listed only where a wave doubles the cell. The softest mode there has 61% of its kinetic energy on Ag, 18% on F and 14% on Sc. Ag moves furthest.", "The forces are those of its calculated antiferromagnetic order at 0 K.", "The remaining notes are on the crystal's structure and ground state.", "The crystal's relaxation began in space group P-31c with 18 atoms in the primitive cell, and didn't keep that symmetry.", "The magnetic order is undecided, since the lowest states are too close to rank with confidence.", "The gap depends on the order: in r²SCAN and on the same k-points, another state, with a net moment of 1.0 μB per formula unit, has a gap that is 0.08 eV narrower.", "Against the structure on which the magnetic orders were first compared, the lowest one's relaxation strains the crystal by up to 4.1% and shifts atoms by up to 0.18 Å.", "Without a U, the gap in r²SCAN of a compound with moments on an open d shell can be several times too narrow."]}, "run_times": {"this_property": ["r²SCAN single point, 134 runs (spin-polarised): from 16 s (18 atoms, 128 k-points) to 3.5 min (36 atoms, 64 k-points) on 16 vCPUs, summing to 3.2 h.", "PBEsol+U single point, 3 runs (spin-polarised): from 18 s (36 atoms, 24 k-points) to 64 s (18 atoms, 180 k-points) on 16 vCPUs (Intel Xeon), summing to 2.0 min.", "PBEsol+U search for the lowest filling of the orbitals (36 atoms, 6 k-points, spin-polarised, light settings): 3.8 min on 4 vCPUs (Intel Xeon).", "PBEsol+U relaxation, 2 runs (36 atoms, spin-polarised): 2.0 min (90 k-points, 2 steps) and 2.4 min (24 k-points, 8 steps) on 16 vCPUs (Intel Xeon).", "PBEsol+U single point with band energies, 2 runs (18 atoms, 180 k-points, spin-polarised): 60 s (bands at 37 k-points) and 90 s (bands at 124 k-points) on 16 vCPUs (Intel Xeon).", "PBEsol+U DFPT permittivity and Born charges with their ground state (18 atoms, 108 k-points, further k-points of its own for the field's response, spin-polarised): 2.6 min on 16 vCPUs (Intel Xeon).", "phonopy, phonon spectrum and thermal properties from given force constants (18 atoms): 12 s on 4 vCPUs (Intel Xeon).", "phonopy, phonon density of states from given force constants (18 atoms): 5 s on 4 vCPUs (Intel Xeon).", "phonopy, phonon dispersion from given force constants (18 atoms): 1 s on 4 vCPUs (Intel Xeon).", "Together these used 54 vCPU-hours."]}}